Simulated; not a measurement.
{"material": "A free film of monoclinic (P2₁/c) HfO2 with (-111) faces, 5 layers of cations thick, in a 2×1 cell, at its crystal's own lattice, bare", "series": ["A free film of monoclinic (P2₁/c) HfO2 with (-111) faces, 5 layers of cations thick, at its crystal's own lattice, bare. What changes is the cell, in which a larger one allows more reconstructions.", "A free film of a compound in the phase monoclinic (P2₁/c) with (-111) faces, 5 layers of cations thick, in a 2×1 cell, at its crystal's own lattice, bare. What changes is the compound.", "A free film of monoclinic (P2₁/c) HfO2 with (-111) faces, in a 2×1 cell, at its crystal's own lattice, bare. What changes is the thickness."], "method": "Plane-wave PAW DFT in VASP 6.6.1, with static nuclei and a 600 eV cutoff, on a neutral periodic film of Hf40O80 with 14 Å of vacuum and a dipole correction. It was cut from the crystal's r²SCAN+rVV10 structure (indexed on a cell of 5.087, 5.183 and 5.249 Å at 90.0°, 99.3° and 90.0°), with a face of 13.386 × 7.262 Å at 63.7°. Energies are on a 1×1 k-mesh that is shifted off Γ. Levels are on a 1×2 one with Γ, which can miss a band's edge, and so are HSE06's energies, as differences from r²SCAN+rVV10's. One-shot HSE06 is HSE06's energy and levels on r²SCAN+rVV10's orbitals, without self-consistency. There is no vibrational energy, substrate or electrode. The learned potential PET-MAD, with an electrostatic term of ours, relaxed 402 arrangements of a face on 1 cut between the layers of cations, with the inside held, and then 14 whole films. With its steps, r²SCAN+rVV10 relaxed 1 structure. No larger cell was searched, and no other phase unless the film fell into it. Every atom was free, with no symmetry. The other functionals' values are single points on that structure and on its crystal's. By our own marks, a film keeps its phase if at most a twentieth of its middle layers' bonds break, as few are new, and as vectors they lie within 0.42 Å of the crystal's on average. A bond that moves by over 1.2 Å counts as broken.", "known_errors": ["r²SCAN+rVV10's bare surface energies, as means over Wulff shapes, against 17 measured on oxides, nearly all by calorimetry on powders: 28% off on average (our mark is 25%), and 7 are too large in size; the changes between them are 79% off (mark 50%), and 37 of 49 go the right way. This missed our marks. The measurements disagree too: monoclinic ZrO2 has 3.45 J/m² by its heat of solution (Radha et al., 2009), and 1.93 by that of adsorbing water (Drazin and Castro, 2015).", "r²SCAN+rVV10's shifts of the outer atoms, against 18 from diffraction on TiO2, Al2O3, MgO and ZnO: 64% off on average (our mark is 40%), and 12 are too large in size; 16 of 18 have the right sign. This missed our marks.", "The crystals' ionisation energies in HSE06, one-shot or self-consistent, against 9 from photoemission on oxides and GaN: 7% off on average (our mark is 10%), and 3 are too large in size; the changes between them are 71% off (mark 50%), and 24 of 27 go the right way. This missed our marks.", "A search with twice the effort, from another seed, found a lower form, by over 0.02 J/m², in 0 of 40 bare films that keep their phase. The largest gain was 0.00 J/m², or 0% of their mean surface energy.", "The records give the forms so found, but a film with no such start may have missed as much.", "In PBEsol, Quantum ESPRESSO's energies for each area differ from VASP's by 1.1% on average, in 82 of our bare films.", "On average over the 348 of our bare HfO2 films that had both, one-shot HSE06 differs from self-consistent HSE06 by 0.3% in the energy for each area, +0.05 eV (+0.6%) in the ionisation energy and +0.13 eV (+2.5%) in the gap.", "Another code, our DFT code, with its own PAW files, puts the polar, antipolar and tetragonal crystals' r²SCAN+rVV10 energies over the monoclinic's within 2.1 meV per cation of VASP's, and within 3.5%."], "thickness_at_the_crystal's_density_nm": 1.57, "r²SCAN+rVV10_phase": "Of the 100 bonds that its middle has as cut, it has broken 0, and it has made 0 new. As vectors they lie 0.02 Å from the crystal's. The coordination there is 6.7. So it keeps its phase.", "energies": {"about": "The film's energy over that of its crystal, for the area of its two faces, so it's their mean.", "surface_energy_J_per_m2": {"r²SCAN+rVV10": 1.505, "r²SCAN": 1.263, "PBEsol": 1.179, "LDA": 1.398, "one-shot HSE06": 1.131, "spread_as_percent_of_the_main_value": 25}, "the_compound's_usual_phase": "monoclinic (P2₁/c)", "the_film's_energy_over_that_phase's_crystal_meV_per_cation": {"r²SCAN+rVV10": 409.2, "r²SCAN": 343.4, "PBEsol": 320.6, "LDA": 380.0, "one-shot HSE06": 307.5}}, "r²SCAN+rVV10_stress": {"about": "The film's stress beyond its crystal's, as the mean of its two faces. It's positive where a face would shrink, and x is along the cell's first axis.", "surface_stress_N_per_m": {"xx": 3.96, "yy": 2.45, "xy": 0.09}}, "levels_eV": {"the_top's_vacuum_over_the_bottom's": {"r²SCAN+rVV10": 0.0, "r²SCAN": 0.0, "PBEsol": 0.0, "LDA": 0.0}, "about_the_edges": "Against the vacuum beside each face. The film's own edges are its last filled and first empty levels, wherever in the film they lie. The crystal's edges are those of the bulk, placed by the mean potential at the middle layers' cations, so they leave out surface states and confinement.", "the_film's_own_edges": {"r²SCAN+rVV10": {"top": {"ionisation_energy": 6.85, "electron_affinity": 2.62}, "bottom": {"ionisation_energy": 6.85, "electron_affinity": 2.62}, "gap": 4.22}, "one-shot HSE06": {"top": {"ionisation_energy": 7.6, "electron_affinity": 2.16}, "bottom": {"ionisation_energy": 7.6, "electron_affinity": 2.16}, "gap": 5.44}}, "the_crystal's_edges": {"r²SCAN+rVV10": {"top": {"ionisation_energy": 7.29, "electron_affinity": 2.73}, "bottom": {"ionisation_energy": 7.29, "electron_affinity": 2.73}, "gap": 4.56}, "one-shot HSE06": {"top": {"ionisation_energy": 8.02, "electron_affinity": 2.27}, "bottom": {"ionisation_energy": 8.02, "electron_affinity": 2.27}, "gap": 5.75}}}, "r²SCAN+rVV10_structure": {"about": "Coordinations are Hoppe's effective ones, with their weighted bond lengths. An anion's charge is Bader's, with its hydrogens'. A face's anions are those down to 1.2 Å under its outer layer of cations.", "space_group_within_0.05_A": "P-1", "its_cut_leaves_two_like_faces": true, "the_crystal": {"coordination": 6.8, "bond_A": 2.125, "bader_charge_e": 2.66, "anions": ["8 O on 3 cations at 2.08 Å, -1.30 e", "8 O on 4 cations at 2.19 Å, -1.35 e"]}, "layers_of_cations_from_the_top": {"coordination": [5.8, 6.8, 6.7, 6.8, 5.8], "bond_A": [2.106, 2.125, 2.124, 2.125, 2.106], "bader_charge_e": [2.62, 2.66, 2.66, 2.66, 2.62]}, "spacings_between_them_A": [3.15, 3.14, 3.14, 3.15], "their_changes_from_the_crystal's_percent": [0.5, 0.2, 0.2, 0.5], "each_face's_anions_and_any_foreign_ones_inside": {"top": ["2 O on 2 cations at 1.97 Å, -1.21 e", "8 O on 3 cations at 2.13 Å, -1.33 e", "4 O on 4 cations at 2.18 Å, -1.35 e"], "bottom": ["2 O on 2 cations at 1.97 Å, -1.21 e", "8 O on 3 cations at 2.13 Å, -1.33 e", "4 O on 4 cations at 2.18 Å, -1.35 e"]}, "cell_A": [[13.386, 0.0, 0.0], [3.221, 6.509, 0.0], [0.0, 0.0, 29.0]], "fractional_positions": {"O": "0.8901 0.2144 0.7594; 0.3901 0.2144 0.7594; 0.0796 0.3450 0.7442; 0.5796 0.3450 0.7442; 0.8463 0.8587 0.7403; 0.3463 0.8587 0.7403; 0.6964 0.5249 0.7282; 0.1964 0.5249 0.7282; 0.0626 0.8875 0.7186; 0.5626 0.8875 0.7186; 0.9008 0.5312 0.6925; 0.4008 0.5312 0.6925; 0.6780 0.0570 0.6852; 0.1780 0.0570 0.6852; 0.8537 0.1877 0.6733; 0.3537 0.1877 0.6733; 0.0491 0.5971 0.6519; 0.5491 0.5971 0.6519; 0.2284 0.7092 0.6388; 0.7284 0.7092 0.6388; 0.0055 0.2354 0.6309; 0.5055 0.2354 0.6309; 0.8488 0.8817 0.6158; 0.3488 0.8817 0.6158; 0.2093 0.2600 0.6001; 0.7093 0.2600 0.6001; 0.0522 0.9040 0.5858; 0.5522 0.9040 0.5858; 0.8299 0.4326 0.5783; 0.3299 0.4326 0.5783; 0.0108 0.5522 0.5659; 0.5108 0.5522 0.5659; 0.2020 0.9543 0.5428; 0.7020 0.9543 0.5428; 0.3803 0.0796 0.5298; 0.8803 0.0796 0.5298; 0.1597 0.6041 0.5224; 0.6597 0.6041 0.5224; 0.0008 0.2518 0.5078; 0.5008 0.2518 0.5078; 0.3628 0.6258 0.4922; 0.8628 0.6258 0.4922; 0.2040 0.2735 0.4776; 0.7040 0.2735 0.4776; 0.9833 0.7980 0.4702; 0.4833 0.7980 0.4702; 0.1616 0.9232 0.4572; 0.6616 0.9232 0.4572; 0.3528 0.3254 0.4341; 0.8528 0.3254 0.4341; 0.5337 0.4449 0.4218; 0.0337 0.4449 0.4218; 0.3115 0.9736 0.4142; 0.8115 0.9736 0.4142; 0.1543 0.6175 0.3999; 0.6543 0.6175 0.3999; 0.5149 0.9959 0.3842; 0.0149 0.9959 0.3842; 0.3581 0.6422 0.3691; 0.8581 0.6422 0.3691; 0.1352 0.1684 0.3612; 0.6352 0.1684 0.3612; 0.3146 0.2804 0.3481; 0.8146 0.2804 0.3481; 0.5098 0.6901 0.3267; 0.0098 0.6901 0.3267; 0.1856 0.8207 0.3148; 0.6856 0.8207 0.3148; 0.4627 0.3465 0.3075; 0.9627 0.3465 0.3075; 0.3010 0.9903 0.2813; 0.8010 0.9903 0.2813; 0.6672 0.3529 0.2718; 0.1672 0.3529 0.2718; 0.5172 0.0190 0.2597; 0.0172 0.0190 0.2597; 0.2840 0.5327 0.2558; 0.7840 0.5327 0.2558; 0.4734 0.6633 0.2406; 0.9734 0.6633 0.2406", "Hf": "0.7624 0.2004 0.7287; 0.2624 0.2004 0.7287; 0.0193 0.6437 0.7194; 0.5193 0.6437 0.7194; 0.9938 0.2031 0.7100; 0.4938 0.2031 0.7100; 0.7389 0.7526 0.7095; 0.2389 0.7526 0.7095; 0.4102 0.5678 0.6201; 0.9102 0.5678 0.6201; 0.6692 0.0243 0.6121; 0.1692 0.0243 0.6121; 0.8879 0.1210 0.6051; 0.3879 0.1210 0.6051; 0.1504 0.5703 0.5958; 0.6504 0.5703 0.5958; 0.0618 0.9401 0.5118; 0.5618 0.9401 0.5118; 0.3237 0.3870 0.5030; 0.8237 0.3870 0.5030; 0.0400 0.4906 0.4970; 0.5400 0.4906 0.4970; 0.3019 0.9376 0.4882; 0.8019 0.9376 0.4882; 0.2132 0.3072 0.4042; 0.7132 0.3072 0.4042; 0.4757 0.7565 0.3949; 0.9757 0.7565 0.3949; 0.1944 0.8533 0.3879; 0.6944 0.8533 0.3879; 0.4534 0.3098 0.3799; 0.9534 0.3098 0.3799; 0.6246 0.1251 0.2905; 0.1246 0.1251 0.2905; 0.3698 0.6746 0.2900; 0.8698 0.6746 0.2900; 0.3442 0.2340 0.2806; 0.8442 0.2340 0.2806; 0.6012 0.6773 0.2713; 0.1012 0.6773 0.2713"}}, "run_times": ["a crystal's r²SCAN+rVV10 relaxation in VASP, with steps from PET-MAD (12 atoms): 473 s on 16 vCPUs (AMD EPYC).", "a search of the faces with the learned potential PET-MAD, 4 runs (60 to 120 atoms): 224 to 961 s each on 16 vCPUs (AMD EPYC, Intel Xeon).", "a film's r²SCAN+rVV10 relaxation in VASP, with steps from PET-MAD (60 atoms): 847 s on 16 vCPUs (AMD EPYC).", "a film's r²SCAN+rVV10 relaxation in VASP, with steps from PET-MAD (120 atoms): 1,576 s on 32 vCPUs (AMD EPYC).", "relaxations with the learned potential PET-MAD (60 atoms): 51 s on 8 vCPUs (Intel Xeon).", "a film's single points in VASP, in r²SCAN+rVV10, r²SCAN, PBEsol and the LDA, with Bader's charges by critic2 (120 atoms): 2,581 s on 32 vCPUs (AMD EPYC).", "a film's one-shot HSE06 single point in VASP, after one in r²SCAN+rVV10 (120 atoms): 2,550 s on 32 vCPUs (AMD EPYC).", "a crystal's single points in VASP, in r²SCAN+rVV10, r²SCAN, PBEsol and the LDA, with Bader's charges by critic2 (24 atoms): 278 s on 8 vCPUs (Intel Xeon).", "a crystal's one-shot HSE06 single point in VASP, after one in r²SCAN+rVV10 (24 atoms): 340 s on 16 vCPUs (Intel Xeon).", "a crystal's single points in VASP, in r²SCAN+rVV10, r²SCAN, PBEsol and the LDA, with Bader's charges by critic2 (12 atoms): 176 s on 16 vCPUs (AMD EPYC).", "a crystal's one-shot HSE06 single point in VASP, after one in r²SCAN+rVV10 (12 atoms): 135 s on 8 vCPUs (AMD EPYC)."]}